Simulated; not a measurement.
{"material": "amorphous Ge₄₀As₁₀Te₄₃S₇", "nominal_atomic_percent": {"As": 10.0, "Ge": 40.0, "S": 7.0, "Te": 43.0}, "how_its_cells_were_made": "A learned potential (a NEP) cooled 6 melts of about 100 atoms (starting temperature 1200 K) at 0.7 K/ps, under 0.3 GPa, and another, PET-MAD, annealed them. VASP, in r²SCAN+rVV10 without spin, then relaxed each glass's atoms and volume at 0 K. The melts were cooled under a load, which was chosen to bring six trial glasses near their measured densities. So fast a quench leaves more disorder than a real glass has, and the composition may really crystallise or unmix.", "cell": "Number 5 of 6. One cell's values scatter about the glass's.", "atoms_in_the_cell": {"As": 10, "Ge": 40, "S": 7, "Te": 43}, "structure": {"method": "A learned potential's quench, last relaxed in r²SCAN+rVV10 by our DFT code.", "cubic_cell_side_angstrom": 14.435, "positions_angstrom": {"As": [[10.11, 13.52, 6.82], [12.86, 5.03, 10.48], [13.87, 7.27, 10.27], [7.69, 1.67, 1.91], [3.0, 8.91, 12.38], [6.33, 13.41, 5.9], [7.64, 8.44, 4.17], [8.67, 5.5, 1.87], [1.61, 6.16, 9.65], [8.07, 0.51, 6.92]], "Ge": [[12.61, 0.99, 9.01], [10.31, 5.58, 10.32], [7.56, 12.46, 3.93], [11.21, 7.64, 12.22], [12.16, 9.31, 4.29], [2.28, 6.55, 12.04], [5.7, 10.53, 9.06], [13.0, 7.67, 7.95], [1.35, 12.84, 10.5], [5.52, 0.33, 2.11], [11.57, 9.73, 1.45], [1.72, 11.58, 0.63], [3.09, 2.99, 3.33], [11.28, 3.76, 7.08], [3.55, 12.05, 9.0], [4.42, 1.5, 10.72], [2.67, 0.7, 6.26], [10.97, 4.74, 1.62], [12.84, 10.68, 11.5], [8.73, 2.4, 11.78], [0.79, 11.25, 6.94], [13.98, 3.79, 12.51], [9.33, 6.54, 4.01], [4.44, 7.14, 6.75], [0.48, 3.67, 4.83], [2.39, 0.77, 13.94], [11.86, 6.76, 4.17], [5.39, 8.3, 12.7], [7.6, 0.24, 11.48], [12.49, 4.41, 4.98], [7.34, 9.14, 1.81], [9.34, 9.35, 0.33], [13.97, 12.8, 0.0], [5.15, 4.67, 6.18], [8.77, 10.78, 12.78], [7.65, 13.82, 9.12], [1.52, 8.84, 5.89], [0.39, 11.79, 4.38], [5.69, 5.01, 11.8], [7.58, 3.79, 3.28]], "S": [[3.46, 8.12, 4.96], [9.43, 7.42, 13.66], [5.57, 0.58, 12.4], [12.23, 6.58, 1.92], [3.8, 5.12, 12.99], [6.32, 7.03, 11.1], [7.6, 11.64, 8.57]], "Te": [[5.42, 3.64, 9.61], [5.24, 5.07, 3.46], [3.12, 8.13, 8.85], [9.19, 0.03, 3.31], [10.34, 9.9, 10.77], [0.04, 0.87, 0.61], [13.09, 13.23, 12.0], [1.27, 4.82, 2.65], [0.39, 6.02, 13.72], [13.08, 9.24, 13.7], [5.15, 1.09, 4.75], [3.45, 11.83, 6.38], [8.52, 4.57, 5.65], [0.29, 9.3, 3.42], [12.49, 12.92, 3.89], [1.94, 1.75, 11.51], [9.64, 3.09, 9.42], [2.41, 12.65, 2.9], [10.63, 6.56, 7.8], [2.66, 9.13, 0.55], [10.71, 1.61, 13.35], [0.3, 6.54, 6.43], [13.7, 3.61, 8.46], [11.94, 0.98, 6.38], [11.76, 2.74, 3.04], [9.14, 10.52, 4.76], [3.4, 12.83, 13.56], [6.11, 11.47, 2.0], [4.12, 2.29, 0.82], [11.62, 12.43, 1.22], [8.78, 13.32, 13.39], [2.6, 3.6, 6.6], [6.55, 8.57, 7.46], [11.44, 4.27, 13.5], [6.24, 10.68, 11.96], [12.39, 10.02, 6.94], [10.49, 13.36, 9.4], [0.46, 10.29, 9.8], [0.9, 1.14, 4.18], [4.82, 14.41, 8.66], [5.74, 7.35, 0.71], [0.46, 13.99, 8.22], [7.41, 3.96, 13.42]]}}, "density": {"method": "The volume that VASP's r²SCAN+rVV10 gave after the learned potential's quench.", "known_error": "It was about 4% under the measured density in 32 chalcogenide glasses and films.", "g_per_cm3": 5.17}, "thermal_conductivity": {"method": "Calculated by the harmonic theory of Allen and Feldman, in r²SCAN+rVV10 without spin, by our plane-wave PAW DFT code. That relaxed the cell's atoms again at its volume, to 0.003 eV/Å, and found its force constants by perturbation theory, at 300 eV and Γ. They were interpolated to 4×4×4 wavevectors. The long-ranged forces of the Born charges are left out in this cell, where the filled and empty levels at that k-point, which may be a defect's, lie within 0.5 eV, and the levels there are smeared by 0.05 eV. A mode's diffusivity sums its couplings to the others by the heat flux, and we gave that sum's delta function a Gaussian's standard deviation of 0.36 meV, which is four spacings of the lower half of the modes. The modes have Bose–Einstein statistics, and the structure is frozen at every temperature. Anharmonicity, the long free paths of sound waves, any electrons' heat and a film's interfaces are left out.", "known_error": "It usually reads low, and it failed its check on changes. For about 35 chalcogenide glasses and films at room temperature, it gave a median of about 0.75 of the measured value, and 0.6 to 1.15 for eight in ten. Most bulk selenides read about 0.7, as did Ge₂Sb₂Te₅, the best-measured film, while one laboratory's films and two Te-rich glasses mostly read high. It followed the changes among bulk Ge–Ga–Se glasses, but among like tellurides it did worse than assuming none. Other temperatures are unchecked, and many such glasses soften or crystallise below 600 K.", "at_300_k_w_per_m_k": 0.161, "along_x_y_and_z_at_300_k_w_per_m_k": [0.171, 0.159, 0.155], "by_temperature_w_per_m_k": {"100 K": 0.149, "150 K": 0.156, "200 K": 0.159, "250 K": 0.161, "300 K": 0.161, "400 K": 0.162, "500 K": 0.162, "600 K": 0.163}}, "run_times": ["r²SCAN+rVV10 relaxation, perturbation theory and Allen–Feldman sums in our DFT code (100 atoms): 1,063 s on 16 vCPUs (AMD EPYC)."]}